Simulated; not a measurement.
{"formula": "La4Cu2N", "space_group": "I4/mmm", "property": "Bader charges", "method": {"name": "r²SCAN, with Bader's analysis of the density", "program": "our DFT code", "known_error": "In our tests on over 100 crystals, our DFT code's and VASP's mean charges of an element differed by 0.01 e in the median, and by about 0.3 e at most, in perchlorates, where our DFT code's match a calculation with all the electrons."}, "notes": ["Sites are numbered by element in the order of the structure's list, and are given only where an element's atoms differ by 0.05 e or more.", "A Bader charge is not an oxidation state: in a salt it's usually smaller, and in an alloy it also counts how the atoms share the space.", "Our own script averages the atoms' charges, and gives any maximum of the density on a bond between two like atoms of a non-metal or metalloid to those atoms.", "Electrons between the atoms, as in an electride, count as an atom's unless the density has a maximum there."], "values": {"mean_charges_e": {"La": 1.24, "Cu": -1.58, "N": -1.81}, "charges_of_unlike_sites_e": {"La1": 1.31, "La2": 1.17}, "mean_basin_volumes_Å3": {"La": 26.3, "Cu": 31.6, "N": 14.7}}, "structure": {"cell": {"a": 5.092, "c": 14.132}, "sites": [["La", "4c", 0, 0.5, 0], ["La", "4e", 0, 0, 0.1836], ["Cu", "4e", 0, 0, 0.3825], ["N", "2a", 0, 0, 0]], "relaxed_in": "r²SCAN", "starting_structure": "a calculated one from the Alexandria database"}, "ground_state": {"method": "r²SCAN", "program": "our DFT code", "energy_above_hull_meV_per_atom": 68, "magnetic_order": "none"}, "notes_on_the_results": {"notes": ["The remaining notes are on the crystal's structure and ground state.", "Another structure of this formula, one from Alexandria in space group C2/m, lies 34 meV per atom below the crystal."]}, "run_times": {"this_property": ["Our DFT code, r²SCAN single point with Bader charges (7 atoms, 512 k-points): 29 s on 4 vCPUs (Intel Xeon)."]}}